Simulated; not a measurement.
{"formula": "Ta2WMo3", "space_group": "Cmmm", "property": "plasma frequency and Fermi velocity", "method": {"name": "r²SCAN", "program": "The DFT code and BoltzTraP2 26.3.1", "known_error": "In our tests on 28 metals, its plasma frequencies missed the measured ones by 13% in the median and were mostly too high, most of all in the magnets Fe and FeSn, at 1.7 and 2.6 times the measured."}, "notes": ["BoltzTraP2 interpolated the bands from 9255 irreducible k-points. The sums over the Fermi surface are at 300 K, without spin–orbit coupling. The plasma frequency is Drude's, unscreened. All electrons are taken to have one mean free path λ, which isn't calculated. Correlations that make electrons heavier are left out."], "values": {"plasma_frequency_eV": 7.18, "rms_fermi_velocity_1e5_m_per_s": 8.4, "resistivity_times_mean_free_path_1e-16_ohm_m2": 8.39, "lowest_plasma_frequency_eV": 6.89, "highest_plasma_frequency_eV": 7.47, "resistivity_times_mean_free_path_along_best_axis_1e-16_ohm_m2": 7.85, "resistivity_times_mean_free_path_along_worst_axis_1e-16_ohm_m2": 8.96}, "structure": {"cell": {"a": 4.52, "b": 13.562, "c": 6.397}, "sites": [["Ta", "2a", 0, 0, 0], ["Ta", "2d", 0, 0, 0.5], ["Ta", "4i", 0, 0.3331, 0], ["W", "4j", 0, 0.3333, 0.5], ["Mo", "4l", 0, 0.5, 0.2529], ["Mo", "8n", 0, 0.1679, 0.254]], "relaxed_in": "r²SCAN", "starting_structure": "a calculated one from the Alexandria database"}, "ground_state": {"method": "r²SCAN", "program": "dft", "energy_above_hull_meV_per_atom": 4, "magnetic_order": "none"}, "notes_on_the_results": {"notes": ["The plasma frequency is 7.47 eV along c, 7.18 along a and 6.89 along b, with a root mean square of 7.18. On their own k-mesh, these sums have 0.46 states per eV and atom at the Fermi level.", "The resistivity times λ is 7.85 × 10⁻¹⁶ Ω m² along c, 8.43 along a and 8.96 along b, with a harmonic mean of 8.39."]}, "run_times": {"this_property": ["r²SCAN single point with band energies, 23 runs (12 atoms, 216 k-points): from 12 s (bands at 80 k-points) to 38 s (bands at 1,029 k-points) on 16 vCPUs (AMD EPYC), summing to 9.8 min.", "BoltzTraP2, band interpolation and Boltzmann transport, 4 runs (12 atoms): from 10 s (9 bands, 80 irreducible k-points) to 28 s (12 bands, 1,222 irreducible k-points) on 4 vCPUs (AMD EPYC), summing to 66 s.", "BoltzTraP2, band interpolation and Boltzmann transport, 2 runs (12 atoms, 12 bands): 54 s (3,381 irreducible k-points) and 5.2 min (9,255 irreducible k-points) on 32 vCPUs (AMD EPYC).", "Together these used 6.0 vCPU-hours."]}}